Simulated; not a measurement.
{"about": "The threshold displacement energy is the least kinetic energy that one atom of a crystal has to be given for a defect to be left behind. It decides which ions and electrons damage the crystal in plasma etching, ion implantation and electron microscopy, and it depends strongly on the direction of the kick.", "case": "Mo, bonded to 6 S, in MoS2 (2H structure), kicked in one direction (about 3° off [0 0 0 1], 48° from pointing at a bonded neighbour)", "series": ["Displacing Mo, bonded to 6 S, in MoS2 (2H structure), as the kick's direction (indexed in hexagonal axes) changes", "Displacing an atom A, bonded to 6 X, in crystals AX2 of the 2H structure, with the kick's direction fixed (about 3° off [0 0 0 1], 48° from pointing at a bonded neighbour), as the crystal changes"], "method": "Born–Oppenheimer molecular dynamics in r²SCAN, in VASP (plane waves to 300 eV, the PAW files Mo_pv, S, the Γ point alone, no spin, and Gaussian smearing of 0.1 eV), in a cell of 150 atoms at the lattice constants of r²SCAN+rVV10. One atom of the relaxed crystal is given the kick, and our own velocity Verlet integrator moves the atoms on VASP's forces. Friction on the half of the atoms that lie farthest from the kick stands in for the rest of the crystal. A trajectory ends once every atom is back on a site of its own element, though not necessarily its first one, or once the damage has stopped changing. What is left is then relaxed, and counts as damage if an atom is still out of place and the cell lies over 0.5 eV above the perfect one. The kick is raised in strides of 20%, or more while no atom gets far, and the first stride that leaves damage is halved. Where an atom first went over 1.8 bonds and came back, at under two thirds of the threshold, the kicks 9.5% on either side are tried too. This is the bulk crystal, in which the next layer stops an atom that would leave a monolayer.", "limits": "The nuclei are classical and start at rest, with no thermal or zero-point motion, which would blur the threshold. The electrons stay in their lowest state without spin, so excited states and doping play no part. The cell as a whole is neutral, though a vacancy and an interstitial in it can take opposite charges. Damage counts as lasting if it's still there at the end, however small the barrier to its healing, so much of it may not survive at room temperature. A stronger kick doesn't always leave more damage, and a narrow window of damage can be missed between the kicks that were tried, or below them.", "tests_of_the_method": "The cell's size, the friction and the rules for ending a trajectory were tested without DFT, on 180 thresholds in eight classical models of Si, diamond, SiC, GaN, CdTe, quartz and MgO, against longer runs in cells of about 4,000 atoms with no friction, and with the damage relaxed in both. Of the thresholds for any damage, 60% were the same and 86% within 20%, but 8% differed by over a factor of 1.5, and those for a vacancy and an interstitial did about as well. In the same models a search in steps of 9.5% found a lower window of damage in a tenth of the cases, a median 30% lower. The PAW files' errors at short range are from two free atoms' energy in r²SCAN, in VASP at 400 eV, less that with all electrons, in PySCF. Of 24 relaxed vacancy–interstitial pairs that were drawn at random (in Al2O3, AlN, GaAs, Ge, MgO, Si3N4, SiC, SiGe, SiO2), and run for 0.5 ps at about 250 K, 24 lasted. ", "lab_check": "In crystals of this sort these thresholds haven't been checked against measurements. In oxides, the same method's least thresholds for O came out 60% and 72% under two measured ones.", "crystal_in_r²SCAN": {"name": "MoS2 (2H structure)", "axes_in_which_directions_are_indexed_Å": {"a": [3.173, 0.0, 0.0], "b": [-1.587, 2.748, 0.0], "c": [0.0, 0.0, 12.435]}, "volume_per_atom_Å³": 18.07, "masses_Da": {"Mo": 95.95, "S": 32.06}, "shortest_distance_between_the_supercell's_images_Å": 15.0, "the_struck_atom's_bonds_Å": {"S": [2.4, 2.4, 2.4, 2.4, 2.4, 2.4]}, "note": "The cell, and so its axes and volume, are r²SCAN+rVV10's.", "the_struck_atom's_Bader_charge": 1.22, "mean_Bader_charges": {"Mo": 1.22, "S": -0.61}}, "direction": {"name": "about 3° off [0 0 0 1], 48° from pointing at a bonded neighbour", "unit_vector": [-0.039, 0.035, 0.999], "atoms_near_its_line": [{"element": "S", "ahead_Å": 1.46, "aside_Å": 1.91}, {"element": "S", "ahead_Å": 1.58, "aside_Å": 1.81}, {"element": "S", "ahead_Å": 1.62, "aside_Å": 1.78}, {"element": "S", "ahead_Å": 4.66, "aside_Å": 0.24}]}, "threshold_displacement_energy_in_r²SCAN": {"for_any_lasting_damage": {"eV": 15.0, "between_eV": [14.3, 15.7]}, "for_a_vacancy_and_an_interstitial": {"eV": 15.0, "between_eV": [14.3, 15.7]}, "about": "Each is the middle of the two kicks that it lies between. The second needs an empty site: one that is left over when as many sites as possible are each given an atom of their own, within 0.8 of their shortest bond, or 0.65 for an atom of another element that has a nearer site. The second is usually sought up to three times the first, or 153 eV. The first also counts switched bonds and swapped atoms, if they cost over 0.5 eV. Either counts damage among any of the crystal's elements, and not only the struck one."}, "kicks_tried_in_r²SCAN": [{"kick_eV": 6.91, "outcome": "no damage: the crystal healed", "farthest_move_of_the_struck_atom_Å": 0.88, "most_kinetic_energy_of_another_atom_eV": 0.8, "fs": 50, "steps": 13, "drift_in_energy_as_percent_of_the_kick": 0.2}, {"kick_eV": 11.9, "outcome": "no damage: the crystal healed", "farthest_move_of_the_struck_atom_Å": 1.39, "most_kinetic_energy_of_another_atom_eV": 1.4, "fs": 132, "steps": 32, "drift_in_energy_as_percent_of_the_kick": -0.2}, {"kick_eV": 14.3, "outcome": "no damage: the crystal healed", "farthest_move_of_the_struck_atom_Å": 1.94, "most_kinetic_energy_of_another_atom_eV": 2.6, "fs": 293, "steps": 69, "drift_in_energy_as_percent_of_the_kick": -0.4}, {"kick_eV": 15.7, "outcome": "damage (empty sites: 1 Mo; atoms between sites or sharing one: 1 Mo)", "farthest_move_of_the_struck_atom_Å": 2.91, "most_kinetic_energy_of_another_atom_eV": 1.9, "stored_energy_eV": 7.3, "fs": 429, "steps": 91, "drift_in_energy_as_percent_of_the_kick": -0.4}, {"kick_eV": 17.2, "outcome": "damage (empty sites: 1 Mo; atoms between sites or sharing one: 1 Mo)", "farthest_move_of_the_struck_atom_Å": 3.02, "most_kinetic_energy_of_another_atom_eV": 2.7, "stored_energy_eV": 7.3, "fs": 440, "steps": 97, "drift_in_energy_as_percent_of_the_kick": 0.0}], "course_of_the_weakest_damaging_kick_in_r²SCAN": {"kick_eV": 15.7, "columns": ["fs", "the struck atom's distance from its site, Å", "its kinetic energy, eV", "the cell's potential energy, eV"], "rows": [[7.09, 0.39, 13.67, 1.96], [9.24, 0.5, 12.45, 3.06], [13.87, 0.72, 9.52, 5.26], [22.34, 1.04, 5.31, 6.62], [32.88, 1.33, 3.03, 7.82], [44.96, 1.61, 2.31, 10.76], [70.31, 2.17, 2.8, 10.16], [101.7, 2.73, 0.41, 10.66], [152.68, 2.82, 0.41, 12.18], [226.99, 2.27, 0.09, 11.55], [343.77, 2.3, 0.05, 10.22]], "highest_potential_energy": {"eV": 12.56, "as_percent_of_the_kick": 80, "fs": 117.2, "the_struck_atom's_distance_from_its_site_Å": 2.84}, "most_kinetic_energy_of_another_atom": {"element": "S", "eV": 1.9, "fs": 101.7}, "closest_approaches_Å": {"Mo–Mo": 2.88, "Mo–S": 1.97, "S–S": 2.5}, "error_of_the_PAW_files_for_two_free_atoms_that_close_as_percent_of_the_kick": {"Mo–S": -0.2}}, "what_it_leaves_in_r²SCAN": {"kick_eV": 15.7, "the_struck_atom_ends": "between sites, 2.3 Å from its start", "empty_sites": [{"element": "Mo", "from_the_struck_atom's_site_Å": 0.0}], "atoms_out_of_place": 1, "those_atoms": [{"atom": "the struck Mo (number 0)", "moved_Å": 2.28, "nearest_site": "S", "from_that_site_Å": 1.95, "from_the_nearest_empty_site_or_its_periodic_image_Å": 2.28, "neighbours_Å": [["S", 2.2], ["S", 2.22], ["S", 2.22], ["S", 2.36]]}], "atoms_that_took_a_like_atom's_site": 0, "stored_energy_eV": 7.3, "stored_as_percent_of_the_kick": 46}, "energies_by_method": {"about": "Single points in VASP, without spin, on the r²SCAN structures from the kick of 15.7 eV, each less the perfect cell's energy in the same method. They show how far the methods agree on the energies behind the threshold, and aren't thresholds themselves.", "potential_energy_of_its_highest_frame": {"r²SCAN": {"eV": 12.56}, "PBEsol": {"eV": 11.83, "percent_over_r²SCAN": -5.8}, "RPBE": {"eV": 12.31, "percent_over_r²SCAN": -2.0}, "HSE06": {"eV": 13.05, "percent_over_r²SCAN": 3.9}, "with_other_settings": {"r²SCAN on four k-points": {"eV": 12.54, "percent_over_r²SCAN": -0.2}}, "the_methods_agree_on_its_sign": true}, "energy_stored_in_the_relaxed_damage": {"r²SCAN": {"eV": 7.3}, "PBEsol": {"eV": 7.17, "percent_over_r²SCAN": -1.8}, "RPBE": {"eV": 7.22, "percent_over_r²SCAN": -1.1}, "HSE06": {"eV": 8.1, "percent_over_r²SCAN": 11.0}, "with_other_settings": {"r²SCAN on four k-points": {"eV": 7.3, "percent_over_r²SCAN": 0.1}}, "the_methods_agree_on_its_sign": true}, "spin": "In r²SCAN, from parallel moments on the atoms around the damage, spin lowers its energy by 0.09 eV (1%), with a net moment of 0.7 μB."}, "projectiles_from_r²SCAN's_threshold_for_any_damage": {"about": "The least energy with which each could hand a free atom of this element 15.0 eV, in one head-on collision. These aren't a real ion's thresholds: it loses energy on its way in and pushes on several atoms at once, but in a compound can hand on more by way of another element's atom.", "ions_eV": {"H": 364.0, "He": 97.6, "B": 41.2, "F": 27.2, "Ar": 18.1, "As": 15.2, "Xe": 15.4}, "electron_keV": 454.0}, "structures": {"about": "Lengths are in Å, positions are Cartesian, and atoms are counted from 0.", "primitive_cell": {"symbols": ["Mo", "Mo", "S", "S", "S", "S"], "cell": [[3.1732, 0.0, 0.0], [-1.5866, 2.7481, 0.0], [0.0, 0.0, 12.4355]], "positions": [[0.0, 1.832, 3.1089], [1.5866, 0.916, 9.3266], [0.0, 1.832, 7.7709], [1.5866, 0.916, 4.6646], [1.5866, 0.916, 1.5531], [0.0, 1.832, 10.8823]]}, "struck_atom_of_the_primitive_cell": 0, "supercell_in_primitive_vectors": [[3, 2, -1], [2, 3, 1], [5, 0, 0]], "struck_atom_of_the_supercell": {"number": 0, "starts_at": [0.0, 1.832, 3.109]}, "supercell_after_the_kick_of_15.7_eV": {"symbols": ["Mo", "Mo", "S", "S", "S", "S", "Mo", "Mo", "S", "S", "S", "S", "Mo", "Mo", "S", "S", "S", "S", "Mo", "Mo", "S", "S", "S", "S", "Mo", "Mo", "S", "S", "S", "S", "Mo", "Mo", "S", "S", "S", "S", "Mo", "Mo", "S", "S", "S", "S", "Mo", "Mo", "S", "S", "S", "S", "Mo", "Mo", "S", "S", "S", "S", "Mo", "Mo", "S", "S", "S", "S", "Mo", "Mo", "S", "S", "S", "S", "Mo", "Mo", "S", "S", "S", "S", "Mo", "Mo", "S", "S", "S", "S", "Mo", "Mo", "S", "S", "S", "S", "Mo", "Mo", "S", "S", "S", "S", "Mo", "Mo", "S", "S", "S", "S", "Mo", "Mo", "S", "S", "S", "S", "Mo", "Mo", "S", "S", "S", "S", "Mo", "Mo", "S", "S", "S", "S", "Mo", "Mo", "S", "S", "S", "S", "Mo", "Mo", "S", "S", "S", "S", "Mo", "Mo", "S", "S", "S", "S", "Mo", "Mo", "S", "S", "S", "S", "Mo", "Mo", "S", "S", "S", "S", "Mo", "Mo", "S", "S", "S", "S"], "cell": [[6.3464, 5.4961, -12.4355], [1.5866, 8.2442, 12.4355], [15.8659, 0.0, 0.0]], "positions": [[0.01, 1.8, 5.39], [1.61, 0.9, 9.33], [0.01, 1.8, 7.75], [1.9, 0.74, 4.93], [1.51, 0.98, 1.77], [0.0, 1.83, 10.84], [3.21, 1.83, 3.11], [4.77, 0.91, 9.33], [3.19, 1.83, 7.79], [4.82, 0.92, 4.66], [4.76, 0.92, 1.55], [3.18, 1.83, 10.89], [1.61, 4.63, 3.06], [3.17, 3.66, 9.33], [1.6, 4.59, 7.77], [3.19, 3.7, 4.64], [3.16, 3.65, 1.55], [1.58, 4.58, 10.88], [6.36, 1.84, 3.08], [7.93, 0.91, 9.33], [6.35, 1.83, 7.78], [7.93, 0.92, 4.64], [7.93, 0.92, 1.52], [6.35, 1.83, 10.88], [4.76, 4.59, 3.08], [6.35, 3.66, 9.33], [4.76, 4.58, 7.78], [6.35, 3.68, 4.63], [6.34, 3.67, 1.52], [4.76, 4.58, 10.88], [3.18, 7.35, 3.07], [4.76, 6.41, 9.33], [3.18, 7.33, 7.78], [4.76, 6.43, 4.63], [4.76, 6.42, 1.52], [3.17, 7.33, 10.89], [9.5, 1.84, 3.08], [11.1, 0.91, 9.33], [9.51, 1.83, 7.78], [11.05, 0.92, 4.65], [11.1, 0.92, 1.54], [9.52, 1.83, 10.88], [7.93, 4.59, 3.07], [9.52, 3.66, 9.33], [7.93, 4.58, 7.77], [9.51, 3.68, 4.63], [9.52, 3.67, 1.52], [7.94, 4.58, 10.88], [6.35, 7.34, 3.07], [7.93, 6.41, 9.33], [6.35, 7.33, 7.78], [7.93, 6.42, 4.62], [7.93, 6.42, 1.52], [6.35, 7.33, 10.88], [4.75, 10.07, 3.08], [6.34, 9.16, 9.33], [4.76, 10.07, 7.78], [6.34, 9.16, 4.63], [6.35, 9.18, 1.53], [4.75, 10.07, 10.89], [12.65, 1.84, 3.09], [14.26, 0.89, 9.32], [12.67, 1.83, 7.78], [13.99, 0.76, 4.89], [14.33, 0.97, 1.72], [12.69, 1.83, 10.88], [11.09, 4.59, 3.08], [12.7, 3.66, 9.33], [11.11, 4.58, 7.77], [12.67, 3.69, 4.63], [12.7, 3.65, 1.54], [11.11, 4.58, 10.88], [9.52, 7.34, 3.07], [11.11, 6.41, 9.33], [9.52, 7.33, 7.78], [11.1, 6.43, 4.62], [11.1, 6.42, 1.52], [9.52, 7.32, 10.88], [7.93, 10.08, 3.09], [9.52, 9.16, 9.33], [7.93, 10.08, 7.78], [9.52, 9.16, 4.63], [9.51, 9.18, 1.53], [7.93, 10.07, 10.89], [6.32, 12.82, 3.12], [7.93, 11.9, 9.34], [6.34, 12.8, 7.78], [7.93, 11.88, 4.67], [7.94, 11.97, 1.58], [6.34, 12.82, 10.89], [14.25, 4.63, 3.06], [15.87, 3.68, 9.31], [14.27, 4.59, 7.77], [15.86, 3.89, 4.7], [15.86, 3.7, 1.57], [14.29, 4.58, 10.87], [12.69, 7.35, 3.07], [14.28, 6.41, 9.32], [12.69, 7.33, 7.77], [14.26, 6.46, 4.63], [14.27, 6.44, 1.52], [12.7, 7.33, 10.88], [11.11, 10.07, 3.09], [12.7, 9.16, 9.33], [11.11, 10.07, 7.78], [12.7, 9.17, 4.63], [12.69, 9.18, 1.52], [11.11, 10.07, 10.89], [9.54, 12.82, 3.13], [11.11, 11.9, 9.33], [9.52, 12.8, 7.79], [11.15, 11.87, 4.66], [11.09, 11.93, 1.56], [9.53, 12.82, 10.89], [15.86, 7.35, 3.08], [17.46, 6.42, 9.33], [15.87, 7.33, 7.77], [17.47, 6.46, 4.63], [17.46, 6.43, 1.52], [15.87, 7.33, 10.88], [14.28, 10.09, 3.08], [15.87, 9.16, 9.33], [14.28, 10.07, 7.77], [15.87, 9.18, 4.63], [15.86, 9.18, 1.52], [14.29, 10.07, 10.89], [12.71, 12.83, 3.1], [14.28, 11.9, 9.33], [12.7, 12.82, 7.78], [14.29, 11.91, 4.64], [14.28, 11.92, 1.53], [12.7, 12.82, 10.88], [17.45, 10.09, 3.08], [19.04, 9.16, 9.33], [17.45, 10.07, 7.77], [19.04, 9.17, 4.63], [19.04, 9.17, 1.52], [17.45, 10.07, 10.88], [15.86, 12.83, 3.08], [17.45, 11.9, 9.33], [15.87, 12.82, 7.78], [17.44, 11.91, 4.64], [17.45, 11.92, 1.53], [15.87, 12.82, 10.89], [19.02, 12.83, 3.1], [20.62, 11.9, 9.33], [19.03, 12.82, 7.78], [20.59, 11.87, 4.65], [20.64, 11.92, 1.56], [19.03, 12.82, 10.89]]}}, "run_times": ["r²SCAN+rVV10 relaxation of the crystal's own cell in VASP (6 atoms): 153 s on 16 vCPUs (AMD EPYC).", "r²SCAN relaxation in VASP (150 atoms): 508 s on 32 vCPUs (AMD EPYC).", "a leg of a r²SCAN trajectory in VASP, 8 runs (150 atoms): 375 to 3,659 s each on 32 vCPUs (AMD EPYC, Intel Xeon).", "r²SCAN relaxation after a trajectory, in VASP, 2 runs (150 atoms): 397 to 673 s each on 32 vCPUs (AMD EPYC).", "single points in VASP (r²SCAN, PBEsol, RPBE), 3 runs (150 atoms): 279 to 395 s each on 32 vCPUs (AMD EPYC, Intel Xeon).", "single point in VASP (r²SCAN), 4 runs (150 atoms): 599 to 1,360 s each on 32 vCPUs (AMD EPYC, Intel Xeon).", "single points in VASP (r²SCAN, HSE06), 3 runs (150 atoms): 2,210 to 2,572 s each on 32 vCPUs (AMD EPYC, Intel Xeon).", "r²SCAN single point in VASP, with Bader's charges by critic2 (150 atoms): 210 s on 32 vCPUs (AMD EPYC)."]}